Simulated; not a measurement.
{"formula": "Ba2HoTaO6", "space_group": "I4/m", "property": "refractive index and optical absorption", "method": {"name": "r²SCAN by independent particles, moved to HSE06's gap, without excitons, local fields, phonons or spin–orbit coupling", "program": "our DFT code"}, "notes": ["The 4f electrons of Ho are held in the core, so every transition from or to them is missing, and the real crystal can absorb light below these onsets.", "The onsets share the error of HSE06's gap. In our tests on 35 oxides of early transition metals to which it gave over 4 eV, HSE06's gap was always wider than the measured one, mostly an edge of absorption, by 1.0 eV on average.", "The remaining notes are on the crystal's structure and ground state.", "Ho is calculated as trivalent, with its 4f electrons held in the core, so their moment and levels are left out. Its PAW file is pslibrary's, regenerated with an added f projector that was set by agreement with VASP.", "The gap in r²SCAN is usually too narrow, but the 4f levels that are left out, above all Pr's and Tb's, can really lie inside a wide gap, and make the real one narrower still.", "With spin–orbit coupling a gap in r²SCAN is usually too narrow, so it needn't be nearer the real one than the gap without.", "The ground state's values with spin–orbit coupling are our DFT code's without it, plus the changes that VASP finds in r²SCAN, since our DFT code can't add it with our PAW files that hold 4f electrons in the core."], "caution": "Some of these results are doubtful; see the notes after them.", "structure": {"cell": {"a": 5.954, "c": 8.454}, "sites": [["Ba", "4d", 0, 0.5, 0.25], ["Ho", "2a", 0, 0, 0], ["Ta", "2b", 0, 0, 0.5], ["O", "4e", 0, 0, 0.2638], ["O", "8h", 0.2423, 0.2856, 0]], "relaxed_in": "r²SCAN", "starting_structure": "a calculated one from the Materials Project"}, "values": {"refractive_index_at_long_wavelengths": 2.01, "electronic_permittivity": 4.05, "refractive_index_at_589_nm": 2.05, "refractive_index_at_589_nm_by_polarisation": {"across c": 2.05, "along c": 2.06}, "birefringence_at_long_wavelengths": 0.005, "birefringence_at_589_nm": 0.006, "abbe_number": 37, "onset_of_direct_absorption_at_1_per_μm_eV": 5.25, "onset_above_band_gap_eV": 0.19, "onset_of_direct_absorption_at_10_per_μm_eV": 5.54, "direct_absorption_at_589_nm_per_μm": 0, "efficiency_of_an_ideal_solar_cell_0.5_μm_thick_by_direct_absorption_percent": 0.0}, "ground_state": {"method": "r²SCAN", "program": "our DFT code", "energy_above_hull_meV_per_atom": 0, "magnetic_order_without_4f_moments": "none"}, "notes_on_the_results": {"notes": ["Every transition is moved up by 0.98 eV, which makes the least direct gap 5.06 eV, as in HSE06. That is also its band gap.", "The transition across r²SCAN's least direct gap, at Γ, is forbidden or nearly so: its Kane energy 2|p|²/m is under 0.01 eV. The first transition at that point whose mean Kane energy is 1 eV or more lies 0.19 eV higher.", "The polarisations' onsets lie close together: their spread, from where one reaches 1 per μm to where all do, is 0.02 eV.", "Up to 12 eV, the mean ε₂, smoothed, has peaks of 5.7 at 6.9 eV, 5.2 at 8.4 eV and 5.2 at 11.7 eV.", "Spin–orbit coupling, which is left out, narrows the least direct gap by an estimated 0.11 eV, and may move the onsets by as much.", "The remaining notes are on the crystal's structure and ground state.", "The ground state's band edges weren't searched for again with spin–orbit coupling, so its gap with that may be too wide."], "on_the_method": {"known_error": "We have no test with 4f electrons held in the core, and in our tests on 54 other crystals with direct gaps over 1.2 eV, it missed the refractive index measured below the gap by 3% on average."}}, "run_times": {"this_property": ["Our DFT code, HSE06 single point with band energies (10 atoms, 4×4×4 k-mesh, bands at 2 k-points): 62 s on 16 vCPUs (AMD EPYC).", "Our DFT code, r²SCAN single point with independent-particle optics, 2 runs (10 atoms, 5×5×5 k-mesh): 9 s (1 k-point for the optics, 39 empty bands) and 3.1 min (52 empty bands) on 4 vCPUs (AMD EPYC).", "Together these used 29 vCPU-minutes."]}}